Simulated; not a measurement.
{"series": "Guests put into the same voids of amorphous W₅₀Si₂₀N₃₀, in which only the guest changes", "guest": "Ru", "host": "amorphous W₅₀Si₂₀N₃₀", "what": "One extra Ru atom, put in turn into each cell's roomiest void and the roomiest that lies 4.5 Å or more from that, and the lowest way that was found out of the place in which it comes to rest. That can be the site of a host atom, which it has pushed away. These are single hops, often uphill or with neighbours moving too, and not a path across the film.", "method": "Plane-wave PAW DFT in our DFT code, in neutral cells at the host's own lattice, with a Gaussian smearing of 0.1 eV and no vibrational terms. r²SCAN relaxed the atoms to about 0.025 eV/Å, and ran climbing-image elastic bands to 0.06, at the one k-point (¼, ¼, ¼) and without the program's default test that a top has only one unstable direction. Its energies are single points with a search for lower electronic states, on a shifted 2×2×2 mesh, with a smooth cutoff centred on 510 eV, and are extrapolated to no smearing. PBEsol and RPBE have the same structures, scaled to the host's volume in that functional, with no relaxation or search of their own, so a very low barrier can come out negative. They start from r²SCAN's state, or for a foreign guest from V to Ni afresh, with a moment on it.", "search": "The learned potential PET-MAD-S 1.6 let the guest fall, up to six times, to any lower state that it found within 2 Å or behind a barrier under 0.3 eV. It then pulled it in up to 16 directions until it rested in a well 2 Å or more away, and relaxed up to six of those paths. r²SCAN ran up to four of the lowest. From r²SCAN's start, another learned potential then made bands to up to 32 points around the guest, and r²SCAN ran up to three of the lowest. Where r²SCAN met a lower start, both searches proposed again from there, for up to six rounds in all. r²SCAN's lowest band from the last start that moves the guest 1.8 Å or more is given, with any that ends in a well preferred. In 2 of the voids a like guest's result pointed to a much lower path or site, so its path, or its whole structure with this guest in its place, was tried too, with more rounds from any lower start. ", "definitions": "The solution energy is the cell's with the guest, less the host's and that of an atom of the guest's element. Where the host relaxed to a lower state once the guest was taken out, that state is the reference (host_settled_by_eV). The barrier is the path's top over its start, and the top over the element is the sum of those two. Any settling of the glass along the path counts in its top and end. Where the guest's resting place includes the chief moves of a still lower state, which the same cell reached once a guest was taken out in another run, that one is the reference (host_settled_in_another_run_by_eV). An element's reference is its crystal, relaxed in each functional: hexagonal close-packed Ru. A rate is (kT/h) exp(−barrier/kT), with that prefactor assumed, for a guest that is already at the start. It ignores the hop back, and so is no rate of diffusion. Neighbours lie within 0.45 Å of the sum of the two covalent radii. Charges and volumes are Bader's, and are null where the program warned of unstable basins at or beside the guest, and for Be, whose charges proved erratic. Moments are Hirshfeld's, and in a host that is otherwise no magnet a small one on the cell alone may be an artefact. atoms_near lists those within 3.6 Å of the guest, by their x, y and z from it in Å. band is at the one k-point, and gives each image's distance of the guest from its start in Å, and its energy in eV. Of the other bands, an unfinished one was usually stopped as too high, so its top is no saddle, and one to no well ends under 0.05 eV below its top. band's_warnings are the program's own codes. estimated_change_at_a_relaxed_volume_eV comes from the pressures and the bulk modulus, and isn't included in any value.", "lab_check": "This missed its check. It rests on three loose measurements of Cu's activation energy, with a mark of 25% on average. The last probably includes the energy of solution, and our mean top over the element is 58% under it. We found no value that we could use for amorphous Ta–N, Ta–Si–N, Ti–Si–N, W–N or a carbide. In 32 scored cases in metallic glasses the same barrier was on average 53% off, and too low in all. So these single hops' barriers and rates shouldn't be taken for those of long-range diffusion. No solution energy was checked.", "known_errors": "Sites differ, so in nitrides and carbides a case's mean solution energy has a standard error of about 0.24 eV (34% of its typical size), and its mean barrier one of 0.23 eV (18%). In other hosts those are 0.16 eV (26%) and 0.18 eV (16%). A missed path leaves a barrier too high, and a missed site leaves a solution energy too high and usually its barrier too low. A settling of the glass that no run exposed counts as binding, and leaves a solution energy too low. The later rounds of the search lowered the first round's top by over 0.1 eV in 161 of 791 voids. In 5% of hops the motion across the top is chiefly the host's, so the barrier of the guest's own step may differ. In 15 cases, a search twice as hard from another seed moved 90 solution energies by a mean of 0.24 eV (31% of their mean size): 22 down and 14 up by over 0.1 eV, and at worst by 2.0. It moved 88 barriers by a mean of 0.29 eV (22% of their mean size): 22 down and 24 up by over 0.1 eV, and at worst by 2.5. It moved those 15 cases' mean barriers by a mean of 0.16 eV (12% of their mean size). Going from the one k-point to the mesh moved 1309 barriers of voids and vacancies by a mean of 0.05 eV (5% of their mean size), and a 3×3×3 mesh then moved 16 voids' barriers by a mean of 0.02 eV (1% of their mean size). VASP's r²SCAN, on the same structures, differed from 23 barriers by a mean of 0.005 eV (0.5% of their mean size). The test of a top's order left 13 voids' barriers unchanged, 12 of them in metallic glasses. Three more, in trial cells of nitrides, gave no comparison, as the repeat found a lower start. No larger cell was tried.", "note": "These cells have only 0.4 to 0.9 N beside each Si, against 2.2 to 3.2 in our W–Si–N glasses with more N. So fast a quench may leave too few Si–N bonds, and the effect on these values is untested.", "the_host": {"cells": "3 periodic cells with no surface, chosen from four or five for a low energy and no strong Bragg peak, though so small a cell can be partly ordered or demixed. Learned potentials quenched them from the melt (NEP89, under 1 GPa, at about 8 and 30 K/ps; PET-MAD-S 1.6 at about 200 K/ps), with springs to keep hot anions from pairing. The learned PET-MAD-S 1.6 annealed each briefly and kept whichever of 340 or more local disturbances, swaps of unlike atoms among them, lowered it, and r²SCAN relaxed it to about zero stress. Such a glass can still settle further, and a deposited film can be more porous, less pure or crystalline.", "atoms_in_a_cell": {"N": 33, "Si": 22, "W": 55}, "in_r²SCAN_without_spin": {"density_g_cm3": 13.04, "one_cell's_rough_bulk_modulus_GPa": 250, "states_at_the_Fermi_level_per_eV_and_atom": 0.35, "mean_Bader_charges_e": {"N": -1.6, "Si": 0.22, "W": 0.87}}}, "over_the_voids": {"solution_energy_eV": {"count": 6, "mean": {"r²SCAN": 0.16, "PBEsol": 0.07, "RPBE": 0.21}, "r²SCAN's_range": [-0.87, 0.83], "r²SCAN's_standard_error": 0.24, "methods'_agreement_beyond_0.05_eV": {"on_each_member's_sign": {"agree": 6, "disagree": 0}, "on_each_pair's_order": {"agree": 12, "disagree": 0, "too_close_to_tell": 3}}}, "barrier_eV": {"count": 6, "mean": {"r²SCAN": 1.46, "PBEsol": 1.53, "RPBE": 1.33}, "r²SCAN's_range": [0.91, 1.85], "r²SCAN's_standard_error": 0.15, "methods'_agreement_beyond_0.05_eV": {"on_each_member's_sign": {"agree": 6, "disagree": 0}, "on_each_pair's_order": {"agree": 13, "disagree": 1, "too_close_to_tell": 1}}}, "top_over_the_element_eV": {"count": 6, "mean": {"r²SCAN": 1.62, "PBEsol": 1.6, "RPBE": 1.53}, "r²SCAN's_range": [0.52], "r²SCAN's_standard_error": 0.23, "methods'_agreement_beyond_0.05_eV": {"on_each_member's_sign": {"agree": 6, "disagree": 0}, "on_each_pair's_order": {"agree": 11, "disagree": 4}}}}, "voids": [{"cell": 1, "solution_energy_eV": {"r²SCAN": -0.1, "PBEsol": -0.13, "RPBE": -0.07}, "barrier_eV": {"r²SCAN": 1.85, "PBEsol": 1.92, "RPBE": 1.62}, "top_over_the_element_eV": {"r²SCAN": 1.75, "PBEsol": 1.78, "RPBE": 1.56}, "end_over_start_eV": {"r²SCAN": 1.54, "PBEsol": 1.74, "RPBE": 1.42}, "log10_of_the_hop's_rate_per_s": {"100 °C": {"r²SCAN": -12.1, "PBEsol": -13.0, "RPBE": -9.0, "spread": 4.0}, "400 °C": {"r²SCAN": -0.7, "PBEsol": -1.2, "RPBE": 1.0, "spread": 2.2}}, "in_r²SCAN": {"start's_distance_from_the_void_Å": 0.3, "at_the_start": {"neighbours": {"N": {"count": 1, "shortest_Å": 2.62, "mean_Å": 2.62}, "Si": {"count": 3, "shortest_Å": 2.36, "mean_Å": 2.47}, "W": {"count": 9, "shortest_Å": 2.45, "mean_Å": 2.98}}, "charge_e": -0.7, "volume_Å³": 15.9, "moment_μB": 0.0, "atoms_near": "Si 0.02 1.95 1.34; W -1.67 0.10 -1.79; Si -2.38 0.35 0.69; Si 0.84 1.18 -2.11; N 0.79 -1.08 2.25; W 2.37 1.20 -0.10; W 1.23 -2.28 0.67; N 2.66 -0.79 0.19; W -1.62 -2.26 0.27; N 0.00 -2.84 -0.87; W -1.08 -0.36 2.83; W -0.07 -1.83 -2.62; W 1.70 0.57 2.68; W 2.43 -1.27 -1.80; W 0.26 3.44 -0.75"}, "host_atoms_displaced_over_1_Å_at_the_start": {}, "rise_in_the_cell's_pressure_on_insertion_GPa": 2.06, "estimated_change_at_a_relaxed_volume_eV": {"solution_energy": -0.07, "barrier": -0.14}, "at_the_top": {"neighbours": {"Si": {"count": 4, "shortest_Å": 2.26, "mean_Å": 2.52}, "W": {"count": 6, "shortest_Å": 2.48, "mean_Å": 2.81}}, "charge_e": -1.25, "volume_Å³": 17.9, "moment_μB": 0.0}, "moving_most_across_the_top": "the guest", "at_the_end": {"neighbours": {"Si": {"count": 3, "shortest_Å": 2.23, "mean_Å": 2.34}, "W": {"count": 6, "shortest_Å": 2.51, "mean_Å": 2.83}}, "charge_e": -1.33, "volume_Å³": 18.6, "moment_μB": 0.0}, "jump_Å": 2.38, "neighbours_left_behind": 8, "other_atoms_that_moved_over_1_Å": ["W 1.1", "N 1.1"], "band": [[0.0, 0.0], [0.7, 0.13], [0.0, 0.15], [0.8, 0.95], [1.6, 0.91], [2.1, 1.72], [2.4, 1.32]], "band's_warnings": ["neb_end_point"], "other_bands'_tops_eV": ["1.74", "1.92", "1.78 (to no well)", "2.26 (unfinished)"], "moved_with_spin": false, "rise_in_the_cell's_pressure_from_start_to_top_GPa": 1.48}}, {"cell": 1, "barrier_eV": {"r²SCAN": 1.21, "PBEsol": 1.39, "RPBE": 1.15}, "end_over_start_eV": {"r²SCAN": 0.99, "PBEsol": 1.24, "RPBE": 0.91}, "log10_of_the_hop's_rate_per_s": {"100 °C": {"r²SCAN": -3.4, "PBEsol": -5.9, "RPBE": -2.6, "spread": 3.3}, "400 °C": {"r²SCAN": 4.1, "PBEsol": 2.7, "RPBE": 4.6, "spread": 1.9}}, "host_settled_in_another_run_by_eV": {"r²SCAN": 1.07}, "in_r²SCAN": {"start's_distance_from_the_void_Å": 1.6, "at_the_start": {"neighbours": {"N": {"count": 1, "shortest_Å": 2.02, "mean_Å": 2.02}, "Si": {"count": 2, "shortest_Å": 2.32, "mean_Å": 2.33}, "W": {"count": 6, "shortest_Å": 2.5, "mean_Å": 2.8}}, "charge_e": -0.64, "volume_Å³": 16.8, "moment_μB": 0.0}, "host_atoms_displaced_over_1_Å_at_the_start": {"N": 1, "W": 1}, "rise_in_the_cell's_pressure_on_insertion_GPa": 2.3, "estimated_change_at_a_relaxed_volume_eV": {"solution_energy": -0.09, "barrier": -0.08}, "at_the_top": {"neighbours": {"N": {"count": 3, "shortest_Å": 1.95, "mean_Å": 2.15}, "Si": {"count": 2, "shortest_Å": 2.29, "mean_Å": 2.65}, "W": {"count": 7, "shortest_Å": 2.64, "mean_Å": 2.99}}, "charge_e": 0.0, "volume_Å³": 15.7, "moment_μB": 0.0}, "moving_most_across_the_top": "the guest", "at_the_end": {"neighbours": {"N": {"count": 2, "shortest_Å": 1.93, "mean_Å": 2.01}, "Si": {"count": 1, "shortest_Å": 2.27, "mean_Å": 2.27}, "W": {"count": 6, "shortest_Å": 2.64, "mean_Å": 2.76}}, "charge_e": -0.2, "volume_Å³": 15.9, "moment_μB": 0.0}, "jump_Å": 2.69, "neighbours_left_behind": 6, "other_atoms_that_moved_over_1_Å": [], "band": [[0.0, 0.0], [0.2, 0.18], [0.3, 0.51], [1.0, 0.4], [1.5, 0.42], [2.3, 1.11], [2.7, 0.9]], "other_bands'_tops_eV": ["1.59 (unfinished)", "1.86 (unfinished)", "1.87 (unfinished)", "2.32 (unfinished)", "1.31 (unfinished)"], "moved_with_spin": false, "rise_in_the_cell's_pressure_from_start_to_top_GPa": 0.81}}, {"cell": 2, "solution_energy_eV": {"r²SCAN": -0.87, "PBEsol": -1.02, "RPBE": -0.75}, "barrier_eV": {"r²SCAN": 1.39, "PBEsol": 1.34, "RPBE": 1.2}, "top_over_the_element_eV": {"r²SCAN": 0.52, "PBEsol": 0.32, "RPBE": 0.45}, "end_over_start_eV": {"r²SCAN": 0.49, "PBEsol": 0.43, "RPBE": 0.48}, "log10_of_the_hop's_rate_per_s": {"100 °C": {"r²SCAN": -5.9, "PBEsol": -5.2, "RPBE": -3.4, "spread": 2.5}, "400 °C": {"r²SCAN": 2.7, "PBEsol": 3.1, "RPBE": 4.1, "spread": 1.4}}, "in_r²SCAN": {"start's_distance_from_the_void_Å": 2.7, "at_the_start": {"neighbours": {"N": {"count": 2, "shortest_Å": 2.06, "mean_Å": 2.08}, "Si": {"count": 3, "shortest_Å": 2.34, "mean_Å": 2.51}, "W": {"count": 7, "shortest_Å": 2.73, "mean_Å": 2.84}}, "charge_e": -0.51, "volume_Å³": 16.0, "moment_μB": 0.0}, "host_atoms_displaced_over_1_Å_at_the_start": {}, "rise_in_the_cell's_pressure_on_insertion_GPa": 0.97, "estimated_change_at_a_relaxed_volume_eV": {"solution_energy": -0.02, "barrier": -0.01}, "at_the_top": {"neighbours": {"N": {"count": 1, "shortest_Å": 2.16, "mean_Å": 2.16}, "Si": {"count": 3, "shortest_Å": 2.27, "mean_Å": 2.5}, "W": {"count": 7, "shortest_Å": 2.67, "mean_Å": 3.0}}, "charge_e": -0.68, "volume_Å³": 17.5, "moment_μB": 0.0, "atoms_near": "N 1.79 1.20 -0.20; Si -1.93 0.88 0.80; Si -0.20 -0.05 2.40; W 1.38 0.60 -2.21; N 0.35 -2.68 -0.21; W 1.19 1.89 1.58; W -1.68 -2.16 0.09; Si -0.43 2.25 -1.66; W 0.62 -1.92 -2.11; W 0.24 -2.62 1.92; N -1.44 -2.19 -1.99; W 3.30 -0.05 0.06; W 2.37 -2.47 -0.02; Si 2.42 -0.95 2.24; N 0.17 -0.40 -3.50"}, "moving_most_across_the_top": "the guest", "at_the_end": {"neighbours": {"N": {"count": 1, "shortest_Å": 2.21, "mean_Å": 2.21}, "Si": {"count": 2, "shortest_Å": 2.32, "mean_Å": 2.43}, "W": {"count": 7, "shortest_Å": 2.62, "mean_Å": 2.81}}, "charge_e": -0.63, "volume_Å³": 16.8, "moment_μB": 0.0}, "jump_Å": 2.32, "neighbours_left_behind": 8, "other_atoms_that_moved_over_1_Å": [], "band": [[0.0, 0.0], [0.3, 0.43], [0.8, 1.29], [1.3, 0.88], [1.6, 0.5], [1.8, 0.45], [2.0, 0.34], [2.1, 0.48], [2.3, 0.44]], "band's_warnings": ["neb_end_point"], "other_bands'_tops_eV": ["1.29", "2.12 (unfinished)", "2.12 (unfinished)", "2.18 (unfinished)"], "moved_with_spin": false, "rise_in_the_cell's_pressure_from_start_to_top_GPa": 0.26}}, {"cell": 2, "solution_energy_eV": {"r²SCAN": 0.83, "PBEsol": 0.48, "RPBE": 0.87}, "barrier_eV": {"r²SCAN": 0.91, "PBEsol": 1.17, "RPBE": 0.82}, "top_over_the_element_eV": {"r²SCAN": 1.74, "PBEsol": 1.64, "RPBE": 1.69}, "end_over_start_eV": {"r²SCAN": 0.31, "PBEsol": 0.64, "RPBE": 0.36}, "log10_of_the_hop's_rate_per_s": {"100 °C": {"r²SCAN": 0.6, "PBEsol": -2.9, "RPBE": 1.8, "spread": 4.7}, "400 °C": {"r²SCAN": 6.3, "PBEsol": 4.4, "RPBE": 7.0, "spread": 2.6}}, "host_settled_by_eV": {"r²SCAN": 0.3}, "in_r²SCAN": {"start's_distance_from_the_void_Å": 1.8, "at_the_start": {"neighbours": {"N": {"count": 3, "shortest_Å": 1.98, "mean_Å": 2.1}, "Si": {"count": 1, "shortest_Å": 2.36, "mean_Å": 2.36}, "W": {"count": 7, "shortest_Å": 2.57, "mean_Å": 2.85}}, "charge_e": -0.08, "volume_Å³": 15.1, "moment_μB": 0.0, "atoms_near": "N 0.98 1.57 0.70; N -1.96 -0.61 -0.29; N -0.38 -0.70 2.09; Si 0.88 -1.94 -1.02; W -1.12 -0.68 -2.21; W 1.10 1.87 -1.48; W -2.18 0.29 1.58; W 1.36 -1.70 1.70; W 2.78 0.56 0.35; W 0.48 1.03 2.75; N -2.74 1.89 0.57; W 2.54 -0.49 -2.28; N 0.11 -3.25 1.49; Si -1.05 1.74 -2.95"}, "host_atoms_displaced_over_1_Å_at_the_start": {"N": 1, "W": 1}, "rise_in_the_cell's_pressure_on_insertion_GPa": 1.11, "estimated_change_at_a_relaxed_volume_eV": {"solution_energy": -0.04, "barrier": -0.07}, "at_the_top": {"neighbours": {"N": {"count": 2, "shortest_Å": 1.98, "mean_Å": 2.23}, "Si": {"count": 2, "shortest_Å": 2.5, "mean_Å": 2.61}, "W": {"count": 8, "shortest_Å": 2.3, "mean_Å": 3.05}}, "charge_e": -0.07, "volume_Å³": 15.6, "moment_μB": 0.0}, "moving_most_across_the_top": "the guest", "at_the_end": {"neighbours": {"N": {"count": 3, "shortest_Å": 2.05, "mean_Å": 2.16}, "Si": {"count": 1, "shortest_Å": 2.53, "mean_Å": 2.53}, "W": {"count": 7, "shortest_Å": 2.44, "mean_Å": 2.89}}, "charge_e": 0.12, "volume_Å³": 14.4, "moment_μB": 0.0}, "jump_Å": 1.88, "neighbours_left_behind": 5, "other_atoms_that_moved_over_1_Å": [], "band": [[0.0, 0.0], [0.3, 0.19], [0.7, 0.52], [1.0, 0.83], [1.3], [1.6, 0.79], [1.8, 0.39], [1.9, 0.27]], "other_bands'_tops_eV": ["1.09", "1.10", "2.36 (unfinished)", "2.78 (unfinished)"], "moved_with_spin": false, "rise_in_the_cell's_pressure_from_start_to_top_GPa": 0.98}}, {"cell": 3, "took_the_site_of_a_host_atom": "Si", "solution_energy_eV": {"r²SCAN": 0.17, "PBEsol": 0.18, "RPBE": 0.1}, "barrier_eV": {"PBEsol": 1.91, "RPBE": 1.77}, "top_over_the_element_eV": {"PBEsol": 2.08, "RPBE": 1.88}, "end_over_start_eV": {"PBEsol": 0.14, "RPBE": 0.33}, "log10_of_the_hop's_rate_per_s": {"100 °C": {"r²SCAN": -12.0, "PBEsol": -12.9, "RPBE": -11.0, "spread": 1.9}, "400 °C": {"r²SCAN": -0.6, "PBEsol": -1.1, "RPBE": -0.1, "spread": 1.0}}, "in_r²SCAN": {"start's_distance_from_the_void_Å": 2.1, "at_the_start": {"neighbours": {"Si": {"count": 3, "shortest_Å": 2.45, "mean_Å": 2.74}, "W": {"count": 9, "shortest_Å": 2.49, "mean_Å": 2.94}}, "charge_e": -0.68, "volume_Å³": 17.4, "moment_μB": 0.0, "atoms_near": "Si 2.20 1.08 -0.07; W -1.70 1.59 -0.90; W -0.51 -0.74 -2.49; W -1.18 -2.49 -0.07; Si -2.68 -0.49 0.49; W -1.00 -1.13 2.39; W -0.90 1.67 2.10; Si 0.92 -2.53 1.32; W 1.31 0.09 2.73; N 2.71 0.14 1.37; W 2.28 -0.50 -2.09; N -0.85 1.42 -2.82; N 1.05 2.10 2.40; W 1.06 2.05 -2.45; W 1.18 -2.95 -1.19; N -2.25 2.58 0.92"}, "host_atoms_displaced_over_1_Å_at_the_start": {"N": 5, "Si": 1}, "rise_in_the_cell's_pressure_on_insertion_GPa": 2.37, "estimated_change_at_a_relaxed_volume_eV": {"solution_energy": -0.12, "barrier": -0.12}, "at_the_top": {"neighbours": {"N": {"count": 1, "shortest_Å": 1.91, "mean_Å": 1.91}, "Si": {"count": 2, "shortest_Å": 2.22, "mean_Å": 2.45}, "W": {"count": 6, "shortest_Å": 2.42, "mean_Å": 3.01}}, "charge_e": -0.52, "volume_Å³": 18.5, "moment_μB": 0.0}, "moving_most_across_the_top": "the guest", "at_the_end": {"neighbours": {"N": {"count": 2, "shortest_Å": 2.06, "mean_Å": 2.23}, "Si": {"count": 2, "shortest_Å": 2.35, "mean_Å": 2.48}, "W": {"count": 7, "shortest_Å": 2.63, "mean_Å": 3.01}}, "charge_e": -0.29, "volume_Å³": 16.5, "moment_μB": 0.0}, "jump_Å": 2.27, "neighbours_left_behind": 7, "other_atoms_that_moved_over_1_Å": ["Si 2.5"], "band": [[0.0, 0.0], [0.5, 0.55], [1.1, 0.77], [1.2, 0.93], [1.4, 0.94], [1.8], [1.9, 0.81], [1.7, 0.86], [1.7, 1.77], [1.9, 0.62], [2.3, 0.17]], "other_bands'_tops_eV": ["1.77", "2.60 (unfinished)", "2.96 (unfinished)", "3.14 (unfinished)", "4.12 (unfinished)"], "moved_with_spin": false, "rise_in_the_cell's_pressure_from_start_to_top_GPa": 1.08}}, {"cell": 3, "solution_energy_eV": {"PBEsol": 0.45, "RPBE": 0.58}, "barrier_eV": {"PBEsol": 1.48, "RPBE": 1.4}, "top_over_the_element_eV": {"PBEsol": 1.93, "RPBE": 1.98}, "end_over_start_eV": {"r²SCAN": 1.27, "PBEsol": 1.06, "RPBE": 1.19}, "log10_of_the_hop's_rate_per_s": {"100 °C": {"r²SCAN": -7.9, "PBEsol": -7.1, "RPBE": -6.0, "spread": 1.9}, "400 °C": {"r²SCAN": 1.6, "PBEsol": 2.1, "RPBE": 2.7, "spread": 1.1}}, "in_r²SCAN": {"start's_distance_from_the_void_Å": 0.4, "at_the_start": {"neighbours": {"N": {"count": 2, "shortest_Å": 2.05, "mean_Å": 2.06}, "Si": {"count": 2, "shortest_Å": 2.33, "mean_Å": 2.42}, "W": {"count": 7, "shortest_Å": 2.52, "mean_Å": 2.73}}, "charge_e": -0.45, "volume_Å³": 14.5, "moment_μB": 0.0}, "host_atoms_displaced_over_1_Å_at_the_start": {}, "rise_in_the_cell's_pressure_on_insertion_GPa": 2.35, "estimated_change_at_a_relaxed_volume_eV": {"solution_energy": -0.12, "barrier": 0.01}, "at_the_top": {"neighbours": {"N": {"count": 1, "shortest_Å": 2.16, "mean_Å": 2.16}, "Si": {"count": 1, "shortest_Å": 2.14, "mean_Å": 2.14}, "W": {"count": 11, "shortest_Å": 2.49, "mean_Å": 2.96}}, "charge_e": -0.97, "volume_Å³": 16.5, "moment_μB": 0.0}, "moving_most_across_the_top": "the guest", "at_the_end": {"neighbours": {"N": {"count": 1, "shortest_Å": 2.22, "mean_Å": 2.22}, "Si": {"count": 1, "shortest_Å": 2.23, "mean_Å": 2.23}, "W": {"count": 8, "shortest_Å": 2.53, "mean_Å": 2.76}}, "charge_e": -0.92, "volume_Å³": 16.7, "moment_μB": 0.0}, "jump_Å": 2.23, "neighbours_left_behind": 6, "other_atoms_that_moved_over_1_Å": ["W 1.5", "Si 1.3"], "band": [[0.0, 0.0], [0.3, 0.56], [0.7, 1.25], [1.0, 1.39], [1.4, 1.51], [1.8, 1.26], [1.9, 1.29], [2.0, 1.06], [2.1, 1.12], [2.2, 1.37], [2.2, 1.42]], "band's_warnings": ["neb_end_point"], "other_bands'_tops_eV": ["1.78 (unfinished)", "1.88 (unfinished)", "1.92 (unfinished)", "2.38 (unfinished)", "2.53 (unfinished)"], "moved_with_spin": false, "rise_in_the_cell's_pressure_from_start_to_top_GPa": -0.09}}], "run_times": ["a search for paths on the learned potential PET-MAD-S 1.6 (111 atoms): 3,094 s on 16 vCPUs (Intel Xeon).", "r²SCAN relaxations and elastic bands in our DFT code, for a guest in a void, 16 runs (111 atoms): 22 to 142 s each on one H200.", "searches for saddles and their ends with a learned potential, and not DFT, 10 runs (111 atoms): 100 to 186 s each on one shared H100.", "searches for lower electronic states, and single points in r²SCAN, PBEsol and RPBE, in our DFT code, 8 runs (110 to 111 atoms): 29 to 95 s each on one H200.", "a search for paths on the learned potential PET-MAD-S 1.6, 4 runs (111 atoms): 856 to 4,541 s each on 4 vCPUs (AMD EPYC, Intel Xeon).", "r²SCAN relaxations and elastic bands in our DFT code, for a guest in a void, 6 runs (111 atoms): 27 to 102 s each on one H100.", "searches for lower electronic states, and single points in r²SCAN, PBEsol and RPBE, in our DFT code, 3 runs (110 to 111 atoms): 31 to 85 s each on one H100.", "r²SCAN relaxation of an element's crystal in our DFT code (2 atoms): 12 s on 8 vCPUs (AMD EPYC).", "PBEsol relaxation of an element's crystal in our DFT code (2 atoms): 9 s on 8 vCPUs (AMD EPYC).", "RPBE relaxation of an element's crystal in our DFT code (2 atoms): 8 s on 8 vCPUs (AMD EPYC)."]}